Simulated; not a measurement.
{"formula": "Y6WO12", "space_group": "R-3", "property": "quasiparticle band gap", "method": {"name": "G₀W₀ from r²SCAN, without phonons or spin–orbit coupling, but for the values that name the coupling", "program": "dft", "known_error": "In our tests on 47 oxides of early transition metals, G₀W₀ from r²SCAN was nearly always too wide: by 0.3 eV on average against ten band gaps, and by 1.2 against 37 edges of absorption. With Ti, V or Cr that is probably partly because our basis is incomplete."}, "notes": ["For the gap with spin–orbit coupling, each band edge is moved as the coupling moves it in r²SCAN.", "Excitons absorb light below this gap: by some tens of meV in a covalent semiconductor, by up to several tenths of an eV in an oxide, and by 1 to 4 eV where molecular ions or separate groups, such as NO₂⁻ or VO₄³⁻, hold them.", "The DFT code gives the quasiparticle levels, and our own scripts extrapolate them in plane waves and k-points and interpolate them onto a denser mesh of k-points.", "Coordinates of k are in the reciprocal axes of the conventional cell."], "caution": "Some of these results are doubtful; see the notes after them.", "structure": {"cell": {"a": 9.762, "c": 9.324}, "sites": [["Y", "18f", 0.0419, 0.2545, 0.6439], ["W", "3a", 0, 0, 0], ["O", "18f", 0.0318, 0.2234, 0.4002], ["O", "18f", 0.0374, 0.1824, 0.8878]], "relaxed_in": "r²SCAN", "starting_structure": "a measured one from the Crystallography Open Database"}, "values": {"band_gap_eV": 5.2, "gap_type": "indirect, but nearly direct", "valence_top_at": "near k = (0.47, −0.4, 0.17)", "conduction_bottom_at": "zone-boundary point k = (0.5, 0.5, 0)", "least_direct_gap_eV": 5.26, "least_direct_gap_at": "zone-boundary point k = (0.5, 0.5, 0)", "numerical_error_eV": 0.07, "quasiparticle_weight_at_valence_top": 0.77, "quasiparticle_weight_at_conduction_bottom": 0.79, "gap_between_the_same_states_in_r²SCAN_eV": 3.49, "gap_between_the_same_states_with_bare_exchange_eV": 13.9, "band_gap_with_spin_orbit_eV": 5.11, "least_direct_gap_with_spin_orbit_eV": 5.15}, "ground_state": {"method": "r²SCAN", "program": "dft", "energy_above_hull_meV_per_atom": 0, "band_gap_eV": 3.49, "band_gap_with_spin_orbit_eV": 3.4, "magnetic_order": "none"}, "notes_on_the_results": {"notes": ["In r²SCAN the conduction-band bottom is at a point near k = (0.02, 0.92, 0.04), where G₀W₀'s band is too near its own bottom to tell which is lower.", "On 32 k-points, with the screening and the empty bands cut off at 100 eV, G₀W₀'s gap is an unconverged 5.03 eV. Extrapolating the mesh, from 8 and 32 points, changes that by 0.00 eV. Extrapolating the basis, by runs with harder PAW files and cutoffs of up to 260 eV on a coarser mesh, and by a remainder that is fitted to higher cutoffs in small cells, changes it by +0.17 eV. An edge lies between the mesh's points, where the correction is interpolated. The numerical error is about ±0.07 eV, mostly from the basis."]}, "run_times": {"this_property": ["G₀W₀@r²SCAN quasiparticle energies with their ground state, 4 runs (19 atoms): from 13 s (4 k-points, 658 bands, 100 eV screening cutoff) to 58 s (4 k-points, 1,318 bands, 165 eV screening cutoff) on 4 vCPUs (AMD EPYC), summing to 2.3 min.", "G₀W₀@r²SCAN quasiparticle energies with their ground state, 2 runs (19 atoms): 37 s (32 k-points, 658 bands, 100 eV screening cutoff) and 42 s (4 k-points, 2,525 bands, 260 eV screening cutoff) on 16 vCPUs (AMD EPYC).", "r²SCAN single point with band energies, 2 runs (19 atoms, 54 k-points, bands at 4 k-points): 9 to 14 s each on 4 vCPUs (AMD EPYC).", "r²SCAN+SOC single point with band energies (19 atoms, 54 k-points, with a search for the band edges over many further k-points): 16 s on 16 vCPUs (AMD EPYC).", "Together these used 36 vCPU-minutes."]}}